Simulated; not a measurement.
{"formula": "CaPd6In5", "space_group": "Cmmm", "property": "orbital make-up of the electronic states", "method": {"name": "r²SCAN, with Löwdin's projections of the states", "program": "our DFT code", "known_error": "In our tests on 61 crystals, our DFT code and VASP agreed within 0.05 eV on a centre and 1 point on a share nine times in ten, but another choice of orbitals often changes a share by 10 to 60% of itself, and typically moves a centre by 0.1 eV, or by 0.3 for an early metal's d and 0.7 for a metal's p."}, "notes": ["Our DFT code projects the states on free atoms' orbitals, made orthogonal by Löwdin's method, and our own script averages over energy, so counts and shares are approximate.", "A shell's centre is the mean energy of the middle 80% of its filled states, over all its element's atoms, and its marks are the means around their 10% and 90% points. Its count includes its share of the bonds, so a formally empty shell has one too.", "Energies are from the Fermi level, and states are counted down to −12 eV, or −17 for In 5s and In 5p. A shell may have gaps between its marks, so its centre is a mean and needn't be a level. Weight in a distant band can pull a mark far out, and the centre too.", "Densities of states are of both spins, and are converged to about 5%, except beside narrow peaks and in dips. Those at the Fermi level are averaged over about 0.1 eV, so beside a steep edge they take in its tail.", "The rest of the states lies in shells that aren't named, such as most elements' outer s, or in no orbital, as between the atoms. Most metals' empty p shells aren't projected on, so their neighbours' counts and shares take in part of that weight.", "The empty d shell of Ca is projected on for the shares, and not for the counts.", "The d shell of Ca is wide enough to take in part of the neighbours' states, so its weight at the Fermi level can be too high.", "These states are calculated without spin–orbit coupling, which would split In 5p."], "values": {"filled_shells": {"Pd 4d": {"electrons_per_atom": 9.4, "centre_eV": -3.2, "lower_mark_eV": -4.6, "upper_mark_eV": -2.0}, "In 5s": {"electrons_per_atom": 1.1, "centre_eV": -6.46, "lower_mark_eV": -8.6, "upper_mark_eV": -2.1}, "In 5p": {"electrons_per_atom": 2.1, "centre_eV": -3.47, "lower_mark_eV": -7.1, "upper_mark_eV": -0.5}}, "states_at_the_fermi_level_per_eV_per_atom": 0.32, "mean_states_per_eV_per_atom_in_ranges_from_the_fermi_level": {"−1.5 to 0 eV": 0.4, "−0.3 to 0 eV": 0.36, "0 to 0.3 eV": 0.31, "0 to 1.5 eV": 0.28}, "shares_at_the_fermi_level_percent": {"In 5p": 43, "Pd 4d": 30, "In 5s": 9, "Ca 3d": 6, "the rest": 11}, "states_at_the_fermi_level_per_eV_per_atom_of_its_element": {"Ca 3d": 0.23, "Pd 4d": 0.19, "In 5s": 0.071, "In 5p": 0.33}}, "structure": {"cell": {"a": 4.67, "b": 14.011, "c": 6.59}, "sites": [["Ca", "2a", 0, 0, 0], ["Pd", "4l", 0, 0.5, 0.2659], ["Pd", "8n", 0, 0.1747, 0.2579], ["In", "2d", 0, 0, 0.5], ["In", "4i", 0, 0.3363, 0], ["In", "4j", 0, 0.3367, 0.5]], "relaxed_in": "r²SCAN", "starting_structure": "a calculated one from the Alexandria database"}, "ground_state": {"method": "r²SCAN", "program": "our DFT code", "energy_above_hull_meV_per_atom": 21, "magnetic_order": "none"}, "repeats": [{"of": "the analysis of the shells", "report": ["VASP has no result, since this run didn't finish."]}, {"of": "the analysis of the Fermi level", "report": ["Our own script projected VASP's r²SCAN states of our DFT code's structure on free atoms' orbitals, made orthogonal by Löwdin's method, so counts and shares are approximate.", "States at the Fermi level, per eV and per atom of each element: Ca 3d 0.243, Pd 4d 0.206, In 5s 0.076 and In 5p 0.348. So the states there are 6% Ca 3d, 30% Pd 4d, 9% In 5s, 43% In 5p and 12% in other orbitals. The d shell of Ca is wide enough to take in part of its neighbours' states, so its share can be too high.", "All the states, of both spins, per eV and atom: 0.340 at the Fermi level. Below it they average 0.357 over 0.3 eV and 0.398 over 1.5 eV, and above it 0.306 and 0.276.", "Within 1.5 eV of the Fermi level, and averaged over about 0.1 eV, that density is highest (0.56) at −1.00 eV, and stays above half of that from −1.28 to +0.68 eV. It is lowest (0.19) at −1.45 eV."]}], "notes_on_the_results": {"notes": ["Within 1.5 eV of the Fermi level the density of states, per eV and atom and averaged over about 0.1 eV, is highest (0.56) at −1.00 eV. It stays above half of that from −1.28 to +0.68 eV. Within 1.5 eV of the Fermi level it is lowest (0.19) at −1.45 eV."]}, "run_times": {"this_property": ["Our DFT code, r²SCAN single point with density of states, 2 runs (12 atoms, 384 k-points, 2,250-point k-mesh for the density of states): 55 to 61 s each on 16 vCPUs (AMD EPYC).", "Of these, the runs added for the analysis of the shells (methods run: r²SCAN) used 16 vCPU-minutes.", "Of these, the runs added for the analysis of the Fermi level (methods run: r²SCAN) used 15 vCPU-minutes.", "A calculation may also rest on runs that weren't added for it."]}}